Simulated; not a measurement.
{"formula": "BaBi4Cu3O12", "space_group": "Im-3", "property": "magnetic ground state among collinear orders", "method": {"name": "r²SCAN+U (U = 3 eV on Cu)", "program": "dft", "known_error": "It can choose the wrong order, or give one to a crystal that really has none, and on three antiferromagnets of divalent Cu in our tests, r²SCAN with a U made the strongest coupling 1.3 to 1.9 times the measured one. Its competing phases and elements may have used any of our builds. Put on one zero, their energies agreed within 0.13 meV per atom in nine of ten, but about one magnetic run in fifty ended in another state."}, "notes": ["The moments are spins alone, and a site's is that within a sphere whose radius is about 0.4 of its atom's shortest bond.", "The values with spin–orbit coupling rest on a further run, with no atom moved and the spins started along c. All the others leave it out."], "caution": "Some of these results are doubtful; see the notes after them.", "values": {"magnetic_order": "antiferromagnetic", "kind_of_order_is_decided_in_this_method": true, "net_moment_μB_per_formula_unit": 0.0, "site_moments_μB": {"Cu": [0.62, -0.62], "O": [0.06, -0.06]}, "with_spin_orbit": {"sizes_of_spin_moments_μB": {"Cu": 0.61}}, "without_it_on_the_same_k_points": {"sizes_of_spin_moments_μB": {"Cu": 0.62}}, "list_of_orders": [{"order": "the ground state's order (spins opposed in all of the Cu–Cu pairs at 4.08 Å)", "energy_meV_per_magnetic_atom": -9.2}, {"order": "parallel spins", "energy_meV_per_magnetic_atom": 0}, {"order": "spins opposed in 1/3 of the Cu–Cu pairs at 4.08 Å", "energy_meV_per_magnetic_atom": 1.0}, {"order": "spins opposed in 2/3 of the Cu–Cu pairs at 4.08 Å", "energy_meV_per_magnetic_atom": 2.5}]}, "structure": {"cell": {"a": 8.152}, "sites": [["Ba", "2a", 0, 0, 0], ["Bi", "8c", 0.25, 0.25, 0.25], ["Cu", "6b", 0, 0.5, 0.5], ["O", "24g", 0, 0.1621, 0.32]], "relaxed_in": "r²SCAN+U (U = 3 eV on Cu)", "starting_structure": "a calculated one from the Alexandria database"}, "ground_state": {"method": "r²SCAN+U", "program": "dft", "energy_above_hull_meV_per_atom": 68}, "notes_on_the_results": {"notes": ["By their coarse meshes of k-points, the list's energies can be several meV off.", "Spins are opposed in all of the Cu–Cu pairs at 4.08 Å and in none at 5.76 Å. The spins form alternating (111) layers, 2.4 Å apart.", "This is the lowest state found from five collinear starts. The list's distances and energies, per Cu, are from rougher runs with fewer k-points, on the structure relaxed from parallel spins. With the full k-points, and relaxed only where that promised a gain, this state lies 16.5 meV per Cu below parallel spins. Relaxing this order promised next to no gain, so its structure is the one to which the parallel start relaxed. The list leaves out the state without moments, which lies at +249.", "The electrons with a U may settle in several states, and this is the lowest that a search found in this cell.", "The crystal comes out as a metal with its U, which suits insulators: a U favours moments, and an order of charges or orbitals that would open a gap can be missed."]}}